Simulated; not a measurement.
{"formula": "Sr11In3Al4", "space_group": "Fm-3m", "property": "vacancy", "of": {"defect": "In vacancy", "charge": 0}, "method": {"name": "r²SCAN supercell, relaxed in a fixed cell", "program": "dft", "known_error": "In 25 pure metals the vacancy's energy was 0.3 eV from the measured one on average and up to 1.1 eV off; no alloy or metallic compound was checked, and of magnetic compounds only two oxides, whose O vacancies were 0.3 and 0.9 eV too high."}, "notes": ["It is in an antiferromagnetic supercell of 72 atoms that repeats every 12.4 Å.", "In the compound the chemical potential of In is at most its element's, and wherever it is lower, the vacancy costs less by as much."], "caution": "The crystal's structure or ground state is in some doubt; see the notes after the results.", "values": {"formation_energy_with_its_atom_put_in_its_element_eV": 1.48, "the_same_with_no_atom_moved_eV": 1.64, "element_as": "tetragonal In (space group I4/mmm)", "change_of_net_moment_muB": 1.1}, "structure": {"cell": {"a": 17.556}, "sites": [["Sr", "4a", 0, 0, 0], ["Sr", "4b", 0.5, 0.5, 0.5], ["Sr", "32f", 0.3689, 0.3689, 0.3689], ["Sr", "48h", 0, 0.1687, 0.1687], ["In", "24e", 0.2808, 0, 0], ["Al", "32f", 0.1952, 0.1952, 0.1952]], "relaxed_in": "r²SCAN", "starting_structure": "a calculated one from the Materials Project"}, "ground_state": {"method": "r²SCAN", "program": "dft", "energy_above_hull_meV_per_atom": 4, "magnetic_order": "antiferromagnetic"}, "notes_on_the_results": {"notes": ["A magnetic order or a slight distortion makes its In atoms unlike, and this is the cheapest that was calculated.", "Relaxing moves the nearest atoms: 9 Sr by 0.07 to 0.26 Å outwards.", "A learned potential (PET-OMat) gave DFT its first guesses, and found no other low minimum by pushing the atoms around this vacancy. Also relaxed: another In, 0.04 eV higher (its largest move is Sr's 0.26 Å).", "The remaining notes are on the crystal's structure and ground state.", "DFT often gives a metal weak moments that the real one lacks, so this one's may not be real."]}, "run_times": {"this_property": ["The learned potential PET-OMat, relaxations of a supercell with a vacancy (71 atoms, 2 defect positions): 38 s on 16 vCPUs (Intel Xeon).", "r²SCAN relaxation in a fixed cell, 3 runs (8 k-points, spin-polarised, 4 steps): from 2.5 min to 6.7 min (both of those: 71 atoms) on 16 vCPUs, summing to 13 min.", "r²SCAN single point, 7 runs (spin-polarised): from 65 s (72 atoms, 8 k-points) to 27 min (71 atoms, 64 k-points) on 16 vCPUs (Intel Xeon), summing to 72 min.", "Together these used 23 vCPU-hours.", "Its runs, timed or not, include those on the perfect crystal, but not any shared ones behind its element's energy."]}}